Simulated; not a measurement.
{"formula": "CsPbYO3", "space_group": "P2_1/m", "property": "effective masses", "method": {"name": "r²SCAN+rVV10 without spin–orbit coupling or phonons, as the bare bands' conductivity masses, averaged over each edge's carriers at 300 K", "program": "The DFT code and BoltzTraP2 26.3.1", "known_error": "In our tests against HSE06 with spin–orbit coupling, r²SCAN's mean masses were 8% off for the electrons of 12 semiconductors and 13% off for the holes of nine, which were mostly too light."}, "notes": ["A carrier's mass is the harmonic mean over directions.", "The distance to the next band is the least at one k-point, among the states within 0.1 eV of the edge.", "Spin–orbit coupling on its heavy atoms can change the masses markedly.", "Coordinates of k are in the reciprocal axes of the conventional cell.", "The remaining notes are on the crystal's structure and ground state.", "The gap in r²SCAN+rVV10 is typically 20 to 30% too narrow, by our tests."], "structure": {"cell": {"a": 7.307, "b": 3.53, "c": 9.189, "beta": 94.79}, "sites": [["Cs", "2e", 0.0988, 0.25, 0.1824], ["Pb", "2e", 0.7306, 0.25, 0.4571], ["Y", "2e", 0.4195, 0.25, 0.8492], ["O", "2e", 0.1719, 0.25, 0.6751], ["O", "2e", 0.4939, 0.25, 0.2935], ["O", "2e", 0.6683, 0.25, 0.0135]], "relaxed_in": "r²SCAN+rVV10", "starting_structure": "a calculated one from the Alexandria database"}, "values": {"electron_mass_mₑ": 1.3, "electron_masses_by_direction_mₑ": {"along a": 0.83, "along b": 0.97, "normal to the ab plane": 44}, "electron_density_of_states_mass_mₑ": 2.3, "effective_density_of_conduction_states_at_300_K_per_cm3": 8.8e+19, "conduction_bottom_at": "zone-boundary point k = (0, 0, 0.5)", "distance_to_the_next_conduction_band_eV": 0.61, "hole_mass_mₑ": 1.9, "hole_masses_by_direction_mₑ": {"normal to the ab plane": 0.91, "along b": 3.8, "along a": 4.9}, "hole_density_of_states_mass_mₑ": 2.2, "effective_density_of_valence_states_at_300_K_per_cm3": 8.1e+19, "valence_top_at": "zone-boundary point k = (0, 0, 0.5)", "distance_to_the_next_valence_band_eV": 0.2}, "ground_state": {"method": "r²SCAN+rVV10", "program": "dft", "energy_above_hull_meV_per_atom": 50, "magnetic_order": "none"}, "run_times": {"this_property": ["r²SCAN+rVV10 single point with band energies, 5 runs (12 atoms, 40 k-points): from 10 s (bands at 72 k-points) to 19 s (bands at 320 k-points) on 16 vCPUs (Intel Xeon), summing to 71 s.", "BoltzTraP2, band interpolation and Boltzmann transport (12 atoms, 4 bands, 586 irreducible k-points): 7 s on 4 vCPUs (AMD EPYC).", "Together these used 19 vCPU-minutes."]}}